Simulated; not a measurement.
{"formula": "C12H14CdI2N2", "space_group": "C2/c", "property": "relaxed structure and formation energy", "method": {"name": "r²SCAN+rVV10", "program": "dft", "known_error": "On molecular and organic crystals with hydrogen in our tests, none with a Hubbard U, it put 14 formation energies 0.1 eV per atom below their measured enthalpies, and made volumes 5% too small, on average. Its competing phases and elements may have used any of our builds. Put on one zero, their energies agreed within 0.13 meV per atom in nine of ten, but about one magnetic run in fifty ended in another state."}, "notes": ["A learned potential took the relaxation's first steps, and DFT finished it. No distortion of lower symmetry was looked for, except any that an order of spins or orbitals brings, so the crystal may be unstable against one.", "The values with spin–orbit coupling rest on a further run, with no atom moved. All the others leave it out.", "The hull is built from a list of measured and predicted phases of these elements, in the same method. Most of those were relaxed by a learned potential and then loosely by DFT, which in a few left the potential's cell as it was.", "The formation energy leaves out zero-point energy, which matters with so much hydrogen, and in our tests those of compounds rich in N–H bonds lay 0.06 to 0.19 eV per atom below their measured enthalpies.", "The cohesive energy is relative to free atoms, and not to free molecules.", "An organic compound can lie far above the hull and still keep, since its bonds change only over high barriers.", "The groups are judged by their atoms' distances, and leave out bonds to metals.", "A label such as H1 counts that element's sites, in the structure's order.", "The formation energy is relative to N₂ molecules, H₂ molecules, hcp Cd, graphite and solid I₂.", "Our list of phases has no other structure of this formula, so none was compared.", "In a crystal of molecules, the gap in r²SCAN+rVV10 was typically 35 to 45% narrower than by G₀W₀ in our tests."], "structure": {"cell": {"a": 25.111, "b": 4.888, "c": 13.505, "beta": 115.91}, "sites": [["N", "8f", 0.0704, 0.2254, 0.2086], ["H", "8f", 0.0518, 0.2555, 0.1254], ["H", "8f", 0.0789, 0.4127, 0.2454], ["H", "8f", 0.0892, 0.1829, 0.5981], ["H", "8f", 0.1662, 0.2742, 0.3987], ["H", "8f", 0.1783, 0.4755, 0.6631], ["H", "8f", 0.2375, 0.1077, 0.1548], ["H", "8f", 0.2438, 0.4846, 0.0369], ["Cd", "4e", 0, 1.03, 0.25], ["C", "8f", 0.1229, 0.0635, 0.2447], ["C", "8f", 0.1258, 0.1479, 0.6783], ["C", "8f", 0.1695, 0.1103, 0.3476], ["C", "8f", 0.1762, 0.3109, 0.7149], ["C", "8f", 0.2197, 0.0529, 0.8831], ["C", "8f", 0.2233, 0.2642, 0.8173], ["I", "8f", 0.0604, 0.3338, 0.9249]], "relaxed_in": "r²SCAN+rVV10", "before_relaxation": {"source": "a measured one from the Crystallography Open Database", "space_group": "C2/c", "cell": {"a": 25.107, "b": 5.01, "c": 13.476, "beta": 115.74}, "sites": [["N", "8f", 0.0683, 0.2124, 0.2135], ["H", "8f", 0.0548, 0.244, 0.1446], ["H", "8f", 0.0745, 0.36, 0.25], ["H", "8f", 0.092, 0.1776, 0.611], ["H", "8f", 0.1666, 0.2453, 0.3947], ["H", "8f", 0.177, 0.4414, 0.6696], ["H", "8f", 0.2431, 0.1385, 0.1605], ["H", "8f", 0.2486, 0.4819, 0.0487], ["Cd", "4e", 0, 0.9907, 0.25], ["C", "8f", 0.1218, 0.0591, 0.2473], ["C", "8f", 0.1245, 0.1449, 0.6803], ["C", "8f", 0.1688, 0.1064, 0.3486], ["C", "8f", 0.175, 0.3011, 0.7153], ["C", "8f", 0.219, 0.0508, 0.882], ["C", "8f", 0.2224, 0.2545, 0.8159], ["I", "8f", 0.0604, 0.3368, 0.9284]]}}, "values": {"formation_energy_eV_per_atom": -0.139, "energy_above_hull_meV_per_atom": 132, "cohesive_energy_eV_per_atom": 4.62, "band_gap_eV": 3.62, "gap_is_direct": false, "least_direct_gap_eV": 3.96, "density_g_per_cm3": 2.46, "volume_Å3_per_atom": 12.02, "magnetic_order": "none", "formation_energy_with_spin_orbit_eV_per_atom": -0.137, "band_gap_with_spin_orbit_eV": 3.62, "least_direct_gap_with_spin_orbit_eV": 3.75, "covalent_groups_of_non_metals_per_formula_unit": {"C6H7N": 2}, "dimensions_of_bonding": 0, "is_polar": false, "nearest_neighbours_Å": {"N–H": 1.02, "H–C": 1.08, "C–C": 1.39, "N–Cd": 2.28, "Cd–I": 2.81}, "neighbours": {"N": "2 H at 1.02 Å (108° apart), 1 C at 1.43 Å and 1 Cd at 2.28 Å (C–N–Cd 112°)", "H1 and H2": "1 N at 1.02 Å, facing 1 I at 2.83 to 2.93 Å (N–H···I 135 to 152°)", "H3, H4, H5, H6 and H7": "1 C at 1.08 Å", "Cd": "2 N at 2.28 Å (131° apart) and 2 I at 2.81 Å [CdN₂I₂, with angles of 102, 104, 106 and 131°]", "C1": "2 C at 1.39 Å and 1 N at 1.43 Å", "C2, C3, C4, C5 and C6": "1 H at 1.08 Å and 2 C at 1.39 Å (C–C–C 119 to 121°)", "I": "1 Cd at 2.81 Å"}, "shortest_distances_of_other_pairs_Å": {"Cd–C": 3.12}, "lowest_mixture_of_other_formulas": [{"formula": "Cd(NH3)2I2", "space_group": "C2/m", "share_of_atoms": 0.355, "formation_energy_eV_per_atom": -0.53, "structure_is_by_analogy": true}, {"formula": "CH4", "space_group": "I-43m", "share_of_atoms": 0.323, "formation_energy_eV_per_atom": -0.258, "structure_is_from": "the Materials Project"}, {"formula": "C", "share_of_atoms": 0.323}], "energy_above_that_mixture_meV_per_atom": 132}, "measured": ["Measured at 100 K: a = 25.107 Å, b = 5.010 Å, c = 13.476 Å and β = 115.74° (Costin-Hogan et al., CrystEngComm, 2008; COD 7202437). The relaxed volume is 2.4% smaller. In the measured cell, the relaxed fractional coordinates put every atom but H within 0.20 Å of its measured place, and every H within 0.31 Å. A measured place of H is often rough, above all where it was found with X-rays, which hardly see H and put it too near the atom that it is bonded to."], "notes_on_the_results": {"notes": ["The strongest bonds, judged by their lengths, form separate CdC₁₂N₂H₁₄I₂ groups, and the shortest contact between those is H–H at 2.34 Å. Between atoms other than H it is C–C at 3.39 Å.", "No moments survive from a start with parallel spins.", "The band gap is indirect, from a point near k = (0, 0.48, 0) to the zone-boundary point k = (1, 0, 0). The least direct gap lies at the zone-boundary point k = (1, 0, 0). Here k is in the reciprocal axes of the conventional cell."]}, "run_times": {"relaxation_and_ground_state": ["The learned potential PET-MAD, first guess at the structure, which DFT may not use (62 atoms): 24 s on 4 vCPUs (AMD EPYC).", "r²SCAN+rVV10 single point, 2 runs (62 atoms, 15 k-points): 11 s and 22 s (spin-polarised) on 16 vCPUs (Intel Xeon).", "r²SCAN+rVV10 relaxation, 2 runs (62 atoms): 32 s (60 k-points, 2 steps) and 52 s (15 k-points, 12 steps) on 16 vCPUs (Intel Xeon).", "r²SCAN+rVV10 single point with band energies, 2 runs (62 atoms, 15 k-points): 26 s (bands at 33 k-points) and 30 s (bands at 59 k-points) on 16 vCPUs (Intel Xeon).", "r²SCAN+rVV10+SOC single point with band energies (62 atoms, 15 k-points, bands at 11 k-points): 45 s on 16 vCPUs (Intel Xeon).", "Together these used 60 vCPU-minutes."]}}